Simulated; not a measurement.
{"formula": "Sc5TiIn6", "space_group": "Immm", "property": "altermagnetism and spin splitting", "method": {"name": "r²SCAN", "program": "dft", "known_error": "Its classing of a given order agreed with a second analysis for all 137 antiferromagnets in our tests, so it is as sure as the calculated order and structure."}, "notes": ["The remaining notes are on the crystal's structure and ground state.", "r²SCAN can give a metal moments that are too large, or that the real one lacks, and can choose the wrong order."], "structure": {"cell": {"a": 4.459, "b": 8.77, "c": 13.361}, "sites": [["Sc", "2a", 0, 0, 0], ["Sc", "4i", 0, 0, 0.3396], ["Sc", "4j", 0.5, 0, 0.1679], ["Ti", "2d", 0.5, 0, 0.5], ["In", "4h", 0, 0.2503, 0.5], ["In", "8l", 0, 0.2503, 0.1657]], "relaxed_in": "r²SCAN", "starting_structure": "a calculated one from the Alexandria database"}, "values": {"is_altermagnet": false, "largest_spin_moment_within_a_sphere_μB": 1.41}, "ground_state": {"method": "r²SCAN", "program": "dft", "energy_above_hull_meV_per_atom": 0, "magnetic_order": "antiferromagnetic"}, "notes_on_the_results": {"notes": ["In the calculated order, spins are parallel out to 4.46 Å, and opposed in all of the Ti–Ti pairs at 8.30 Å and in none at 8.77 Å. The real crystal's pattern can be another.", "It isn't an altermagnet, since a translation takes one spin's atoms to the other's, which makes the two spins' bands the same at every k-point. None of the orders that were searched is one."]}}